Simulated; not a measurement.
{"formula": "NaSbTeO6", "space_group": "P-31c", "property": "effective masses", "method": {"name": "r²SCAN without spin–orbit coupling or phonons, as the bare bands' conductivity masses, averaged over each edge's carriers at 300 K", "program": "The DFT code and BoltzTraP2 26.3.1", "known_error": "We have no test on bands as narrow as its holes', whose masses depend strongly on the functional, and whose real carriers often hop as small polarons, while in our tests the electrons' masses of 12 semiconductors were 8% off HSE06's."}, "notes": ["A carrier's mass is the harmonic mean over directions.", "The distance to the next band is the least at one k-point, among the states within 0.1 eV of the edge.", "Coordinates of k are in the reciprocal axes of the conventional cell.", "The remaining notes are on the crystal's structure and ground state.", "The gap in r²SCAN is typically 20 to 30% too narrow, by our tests."], "values": {"electron_mass_mₑ": 0.46, "electron_masses_by_direction_mₑ": {"in the ab plane": 0.4, "along c": 0.69}, "electron_density_of_states_mass_mₑ": 0.47, "effective_density_of_conduction_states_at_300_K_per_cm3": 8e+18, "conduction_bottom_at": "Γ", "distance_to_the_next_conduction_band_eV": 0.62, "hole_mass_mₑ": 5.5, "hole_masses_by_direction_mₑ": {"in the ab plane": 8.1, "along c": 3.4}, "hole_density_of_states_mass_mₑ": 8.1, "effective_density_of_valence_states_at_300_K_per_cm3": 5.8e+20, "valence_top_at": "near k = (0.66, −0.33, 0.48)", "distance_to_the_next_valence_band_eV": 0.0}, "structure": {"cell": {"a": 5.219, "c": 10.25}, "sites": [["Na", "2b", 0, 0, 0], ["Sb", "2c", "1/3", "2/3", 0.25], ["Te", "2d", "2/3", "1/3", 0.25], ["O", "12i", 0.0085, 0.3787, 0.6443]], "relaxed_in": "r²SCAN", "starting_structure": "a calculated one from the Alexandria database"}, "ground_state": {"method": "r²SCAN", "program": "dft", "energy_above_hull_meV_per_atom": 0, "magnetic_order": "none"}, "run_times": {"this_property": ["r²SCAN single point with band energies, 2 runs (18 atoms, 48 k-points): 12 s (bands at 1 k-point) and 15 s (bands at 35 k-points) on 4 vCPUs (Intel Xeon).", "r²SCAN single point with band energies, 4 runs (18 atoms, 48 k-points): from 14 s (bands at 131 k-points) to 28 s (bands at 320 k-points) on 16 vCPUs (Intel Xeon), summing to 79 s.", "BoltzTraP2, band interpolation and Boltzmann transport (18 atoms, 8 bands, 332 irreducible k-points): 4 s on 4 vCPUs (AMD EPYC).", "Together these used 23 vCPU-minutes."]}}